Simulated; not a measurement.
{"title": "Zn(CH₃)₂(g) → ZnCH₃* + CH₃*, at two bonded surface atoms (bare In and bare Sb) on InSb(110)", "sort": "dissociative adsorption", "process": "epitaxy on InSb from the vapour, or its doping, pretreatment or contamination", "equation": "Zn(CH₃)₂(g) → ZnCH₃* + CH₃*", "surface": "InSb(110): unreconstructed, and the face of cleavage rather than the usual one of growth. It is clean. The site is two bonded surface atoms (In and Sb), which are bare. In the equation, * marks a group on the surface.", "molecules": ["dimethylzinc"], "series": [{"series": "dissociative adsorption, as the crystal changes (reaction: Zn(CH₃)₂(g) → ZnCH₃* + CH₃*; face: (110); cover of the other sites: none; site: two bonded surface atoms)", "what_changes": "the crystal", "here": "InSb, at two bonded surface atoms (bare In and bare Sb)"}, {"series": "dissociative adsorption, as the reaction changes (crystal: InSb; face: (110); cover of the other sites: none; at two bonded surface atoms (bare In and bare Sb))", "what_changes": "the reaction", "here": "Zn(CH₃)₂(g) → ZnCH₃* + CH₃*"}], "method": {"slab": "The slab has 5 atomic layers, and was built at the bulk's r²SCAN+rVV10 lattice constants. Its lowest layer is held, as is the underside's ending of H. The top's reconstruction and cover were chosen, and weren't tested against others. For this record DFT relaxed all but the 24 held atoms of the slab's 72 (In₃₀Sb₃₀H₁₂), in a periodic cell of 13.83 by 13.04 Å at 90° (1.80 nm²) that is 27.5 Å high.", "dft": "Plane-wave PAW DFT in our DFT code, with a cutoff of 510 eV (around which the plane waves fade out), a 2×2 mesh of k-points shifted from Γ by 0.5 and 0.5 of a step, Gaussian smearing of 0.02 eV and a dipole correction. Each gas is one molecule in a box, at the same cutoff. Structures were converged on r²SCAN+rVV10's own forces, to 0.03 eV/Å unless a doubt says otherwise, by our optimiser, in which a learned potential only chooses the next point. Each energy is then a single point with a search for lower electronic states, magnetic ones included. The values in HSE06-D3(BJ), rev-vdW-DF2, RPBE and ωB97M-V are such single points on r²SCAN+rVV10's structures, and not those methods' own minima or saddles. RPBE has no dispersion term, so can put a state that dispersion binds, as it does a large adsorbed molecule, far too high.", "search": "Paths were searched with the potential PET-MAD (PET-MAD-S 1.6, learned from r²SCAN without spin), with D3(BJ) added. From 2 choices of reacting atoms it relaxed 100 poses with the bonds half made, tried to climb from 16 of them to saddles, and drove the bonds from 10 other starts, and found 15 paths, repeats included. The choices were of these sorts: ZnCH₃ goes to the In atom and CH₃ to the Sb atom; ZnCH₃ goes to the Sb atom and CH₃ to the In atom. 3 of the lowest paths were then tried in DFT. The record gives one that runs downhill from the gas if there is one, and otherwise the lowest, preferring those without side reactions. Each saddle has a negative curvature in DFT, and was followed down on both sides. A lower path, or another reaction altogether, may exist. Any barrier between the gas and the path's start wasn't searched for in DFT.", "zero_point_terms": "They are harmonic, from the vibrations of 15 atoms at and around the reacting bonds, with all the others held. Each is for r²SCAN+rVV10's own states, and needn't suit a method whose value is between others.", "warnings": "The optimiser's points go through the program's interface for dynamics, which can warn of a trajectory's energy whenever the search jumps to an unrelated structure. A real change of electronic state at a given structure shows against its single point, and is then listed as a doubt."}, "known_errors": ["This sort of step missed our check against measurements. Against 3 measured activation energies of hydrides' and HCl's sticking on Si(001) and Ge(001), with zero-point terms added and the lowest of our mechanisms for each, r²SCAN+rVV10 was off by 0.33 eV on average (98% of their mean size), and too low in each. On the same structures the error was 0.26 eV (77%) in HSE06-D3(BJ), 0.21 eV (62%) in rev-vdW-DF2, 0.19 eV (57%) in RPBE. An apparent activation energy of sticking is only a rough measure of the saddle's energy from the gas.", "In 94 random steps of this kind, a second search with two to four times the tries found a path more than 0.1 eV lower, or one with no barrier, in 6, where barriers averaged 1.0 eV. Six slower ones hadn't ended, and neither search can find a mechanism that wasn't among its routes.", "On our structures, mostly of non-metals, VASP's single points repeated 133 of r²SCAN+rVV10's barriers to 0.008 eV on average (1% of their mean size), and 159 reaction energies to 0.012 eV (1%). A finer k-mesh moved such values by under 0.01 eV on average (under 1%), and by 0.17 eV at most.", "Energies are electronic ones, extrapolated to no smearing, with no zero-point, thermal or entropy terms and no spin–orbit coupling. They hold for this slab and coverage, and the slab's size wasn't varied for this case."], "reacting_bonds": {"site_and_mechanism": "ZnCH₃ goes to the Sb atom and CH₃ to the In atom", "bonds_to_form": ["Zn73–Sb4", "C74–In8"], "bonds_to_break": ["Zn73–C74"]}, "outcome": "One saddle was found on the path.", "values": [{"quantity": "barrier", "definition": "The energy of the saddle less that of the adsorbed complex. The path itself starts 0.24 eV above the latter, and no barrier between those two was calculated.", "eV": {"r²SCAN+rVV10": 0.55, "HSE06-D3(BJ)": 0.58, "rev-vdW-DF2": 0.6, "RPBE": 0.39, "ωB97M-V": 0.62}, "agreement": "The slab's 4 methods with dispersion span 0.07 eV, or 13% of r²SCAN+rVV10's value.", "zero_point_term_to_add_eV": {"r²SCAN+rVV10": 0.0}}, {"quantity": "saddle's energy from the gas", "definition": "The energy of the saddle less that of the reactants apart. It's negative where the saddle lies below the gas's level.", "eV": {"r²SCAN+rVV10": -0.19, "HSE06-D3(BJ)": -0.28, "rev-vdW-DF2": 0.09, "RPBE": 0.66, "ωB97M-V": -0.17}, "agreement": "The slab's 4 methods with dispersion disagree on the sign, and span 0.37 eV, or 195% of r²SCAN+rVV10's value. RPBE, without dispersion, has the opposite sign to r²SCAN+rVV10.", "zero_point_term_to_add_eV": {"r²SCAN+rVV10": 0.02}}, {"quantity": "reverse barrier", "definition": "The energy of the saddle less that of the path's end.", "eV": {"r²SCAN+rVV10": 0.68, "HSE06-D3(BJ)": 0.8, "rev-vdW-DF2": 0.74, "RPBE": 0.66, "ωB97M-V": 0.82}, "agreement": "The slab's 4 methods with dispersion span 0.14 eV, or 21% of r²SCAN+rVV10's value.", "zero_point_term_to_add_eV": {"r²SCAN+rVV10": -0.02}}, {"quantity": "largest rise", "definition": "Each method's own largest rise from one state to a later one, between the reactants and the products, among the states that it calculated. In r²SCAN+rVV10 it's from the adsorbed complex to the saddle.", "eV": {"r²SCAN+rVV10": 0.55, "HSE06-D3(BJ)": 0.58, "rev-vdW-DF2": 0.6, "RPBE": 0.66, "ωB97M-V": 0.62}, "agreement": "The slab's 4 methods with dispersion span 0.07 eV, or 13% of r²SCAN+rVV10's value.", "zero_point_term_to_add_eV": {"r²SCAN+rVV10": 0.0}}, {"quantity": "adsorption energy", "definition": "The energy of the adsorbed complex less that of the reactants apart. It's negative where the gas binds, before it reacts. Only places near the reacting sites were searched.", "eV": {"r²SCAN+rVV10": -0.74, "HSE06-D3(BJ)": -0.86, "rev-vdW-DF2": -0.51, "RPBE": 0.27, "ωB97M-V": -0.79}, "agreement": "The slab's 4 methods with dispersion agree on the sign, and span 0.35 eV, or 47% of r²SCAN+rVV10's value. RPBE, without dispersion, has the opposite sign to r²SCAN+rVV10.", "zero_point_term_to_add_eV": {"r²SCAN+rVV10": 0.02}}, {"quantity": "reaction energy", "definition": "The energy of the path's end less that of the reactants apart. It's negative where the step releases energy. The product is the minimum in which this path ends, and may not be the lowest.", "eV": {"r²SCAN+rVV10": -0.87, "HSE06-D3(BJ)": -1.08, "rev-vdW-DF2": -0.64, "RPBE": 0.0, "ωB97M-V": -0.99}, "agreement": "The slab's 4 methods with dispersion agree on the sign, and span 0.44 eV, or 51% of r²SCAN+rVV10's value.", "zero_point_term_to_add_eV": {"r²SCAN+rVV10": 0.03}}], "rate_constants": {"about": "log₁₀ of rates in s⁻¹ over one saddle at one site, by harmonic transition-state theory. Each takes its method's energies, and r²SCAN+rVV10's quantum vibrations of the atoms that the zero-point terms cover, with those under 50 cm⁻¹ raised to that. The spread is that of the methods with dispersion. It isn't the whole error, since tunnelling, other paths, anharmonic motion and the other atoms' entropy are left out. None is given where a barrier is too low for the theory, or from a molecule that the method binds by under 3kT. They haven't been checked against measurements, and aren't rates of growth or etching.", "tables": [{"of": "From the gas over the saddle. It's for a free site and an ideal gas at 1 Torr, and holds while adsorbed molecules mostly desorb again. None is given where they would mostly fill the site.", "rates": [{"celsius": 300, "log10_per_second": {"r²SCAN+rVV10": 2.8, "HSE06-D3(BJ)": 3.6, "rev-vdW-DF2": 0.3, "RPBE": -4.7, "ωB97M-V": 2.6}, "spread_in_decades": 3.3}, {"celsius": 400, "log10_per_second": {"r²SCAN+rVV10": 2.7, "HSE06-D3(BJ)": 3.4, "rev-vdW-DF2": 0.6, "RPBE": -3.7, "ωB97M-V": 2.5}, "spread_in_decades": 2.8}, {"celsius": 500, "log10_per_second": {"r²SCAN+rVV10": 2.6, "HSE06-D3(BJ)": 3.2, "rev-vdW-DF2": 0.8, "RPBE": -2.9, "ωB97M-V": 2.5}, "spread_in_decades": 2.4}]}, {"of": "From the adsorbed complex over the saddle. The molecule can desorb instead, so this doesn't rank gases by how readily they react.", "rates": [{"celsius": 300, "log10_per_second": {"r²SCAN+rVV10": 7.7, "HSE06-D3(BJ)": 7.4, "rev-vdW-DF2": 7.2, "RPBE": null, "ωB97M-V": 7.1}, "spread_in_decades": 0.6}, {"celsius": 400, "log10_per_second": {"r²SCAN+rVV10": 8.5, "HSE06-D3(BJ)": 8.2, "rev-vdW-DF2": 8.0, "RPBE": null, "ωB97M-V": 7.9}, "spread_in_decades": 0.6}, {"celsius": 500, "log10_per_second": {"r²SCAN+rVV10": 9.0, "HSE06-D3(BJ)": 8.8, "rev-vdW-DF2": 8.6, "RPBE": null, "ωB97M-V": 8.5}, "spread_in_decades": 0.5}]}, {"of": "Backwards from the path's end over the saddle.", "rates": [{"celsius": 300, "log10_per_second": {"r²SCAN+rVV10": 6.7, "HSE06-D3(BJ)": 5.6, "rev-vdW-DF2": 6.2, "RPBE": 6.8, "ωB97M-V": 5.5}, "spread_in_decades": 1.2}, {"celsius": 400, "log10_per_second": {"r²SCAN+rVV10": 7.6, "HSE06-D3(BJ)": 6.7, "rev-vdW-DF2": 7.1, "RPBE": 7.7, "ωB97M-V": 6.5}, "spread_in_decades": 1.1}, {"celsius": 500, "log10_per_second": {"r²SCAN+rVV10": 8.2, "HSE06-D3(BJ)": 7.4, "rev-vdW-DF2": 7.8, "RPBE": 8.3, "ωB97M-V": 7.3}, "spread_in_decades": 0.9}]}]}, "states": {"about": "All of these are r²SCAN+rVV10's, unless a key names another method. An atom's number is its place in the cell, and a bonded neighbour is any atom within about 1.3 times the sum of the covalent radii, which at a saddle can be a mere contact. Energies count from the surface before the step, with any arriving gas far away. An imaginary wavenumber is from DFT's curvature along a direction that the optimiser's model gave, so its size is a lower limit. A slab's gap and edges are those of the whole thin slab at its k-points, surface states and underside included, so they aren't the material's own. Those points omit Γ, so they can overstate even the slab's gap, and serve only to compare states. Where a molecule has no bound empty level, its LUMO is a state of its box. The dipole is the whole cell's, and is positive where its positive end is on top.", "in_order": [{"state": "the surface before the step", "is": "a minimum", "bonded_neighbours_Å": {"Sb4": "In7 2.81, In8 2.81, In16 2.84", "In8": "Sb20 2.80, Sb5 2.81, Sb4 2.81"}, "bader_charges_e": {"Sb4": -0.42, "In8": 0.47}, "gap_eV": {"r²SCAN+rVV10": 1.45, "HSE06-D3(BJ)": 1.76}, "band_edges_from_the_vacuum_eV": {"r²SCAN+rVV10": {"highest_filled": -5.04, "lowest_empty": -3.59}, "HSE06-D3(BJ)": {"highest_filled": -5.16, "lowest_empty": -3.4}}, "dipole_e_Å": 0.25}, {"state": "the arriving gas", "is": "a molecule of ZnC₂H₆", "lengths_Å": {"Zn73–C74": 1.91}, "bonded_neighbours_Å": {"Zn73": "C78 1.91, C74 1.91", "C74": "H77 1.09, H75 1.09, H76 1.09, Zn73 1.91"}, "bader_charges_e": {"Zn73": 0.8, "C74": -0.37}, "homo_lumo_gap_eV": {"r²SCAN+rVV10": 5.88, "HSE06-D3(BJ)": 6.15}}, {"state": "the adsorbed complex", "is": "a minimum off the path, the lowest that was found with the gas whole, which may lie at another site", "energy_eV": -0.74, "lengths_Å": {"Zn73–C74": 1.94, "Zn73–Sb10": 3.21, "C78–In8": 3.14}, "bonded_neighbours_Å": {"In8": "Sb20 2.80, Sb4 2.81, Sb5 2.82", "Sb10": "In2 2.82, In1 2.82, In22 2.85, Zn73 3.21", "Zn73": "C78 1.94, C74 1.94, Sb10 3.21", "C74": "H77 1.10, H76 1.10, H75 1.10, Zn73 1.94", "C78": "H79 1.10, H80 1.10, H81 1.10, Zn73 1.94"}, "bader_charges_e": {"In8": 0.53, "Sb10": -0.47, "Zn73": 0.78, "C74": -0.4, "C78": -0.4, "sum over the atoms from the gas": -0.11}, "gap_eV": {"r²SCAN+rVV10": 1.48, "HSE06-D3(BJ)": 1.79}, "dipole_e_Å": 0.34, "other_bonds_since_the_reactants": "Sb10–Zn73 formed"}, {"state": "the path's start", "is": "a minimum", "energy_eV": -0.5, "lengths_Å": {"Zn73–Sb4": 3.44, "C74–In8": 2.93, "Zn73–C74": 1.96}, "other_bonds_since_the_reactants": "In8–Zn73 formed"}, {"state": "the saddle", "is": "a saddle", "energy_eV": -0.19, "lengths_Å": {"Zn73–Sb4": 2.64, "C74–In8": 2.32, "Zn73–C74": 2.38}, "angles_deg": {"C74–Zn73–Sb4": 102, "Zn73–C74–In8": 72}, "imaginary_wavenumber_per_cm": 66, "bonded_neighbours_Å": {"Sb4": "Zn73 2.64, In7 2.81, In16 2.82, In8 2.92", "In8": "C74 2.32, Zn73 2.76, Sb20 2.78, Sb5 2.85, Sb4 2.92", "Zn73": "C78 1.93, C74 2.38, Sb4 2.64, In8 2.76", "C74": "H75 1.09, H76 1.10, H77 1.10, In8 2.32, Zn73 2.38"}, "bader_charges_e": {"Sb4": -0.63, "In8": 0.62, "Zn73": 0.72, "C74": -0.46, "sum over the atoms from the gas": -0.05}, "gap_eV": {"r²SCAN+rVV10": 1.43, "HSE06-D3(BJ)": 1.75}, "dipole_e_Å": 0.3}, {"state": "the path's end", "is": "a minimum", "energy_eV": -0.87, "lengths_Å": {"Zn73–Sb4": 2.52, "C74–In8": 2.17, "Zn73–C74": 5.78}, "bonded_neighbours_Å": {"Sb4": "Zn73 2.52, In7 2.81, In16 2.84, In8 3.00", "In8": "C74 2.17, Sb5 2.82, Sb20 2.85, Sb4 3.00", "Zn73": "C78 1.93, Sb4 2.52", "C74": "H75 1.09, H77 1.09, H76 1.09, In8 2.17"}, "bader_charges_e": {"Sb4": -0.56, "In8": 0.77, "Zn73": 0.57, "C74": -0.36, "sum over the atoms from the gas": -0.17}, "gap_eV": {"r²SCAN+rVV10": 1.48, "HSE06-D3(BJ)": 1.8}, "dipole_e_Å": 0.39}]}, "structures": {"about": "Positions in Å of the reacting groups and the atoms that hold them, with the vacuum along +z. The slab is periodic in its plane, so two bonded atoms may be printed a cell apart. The minima and saddles are r²SCAN+rVV10's.", "the path's start": "Sb4 2.30 4.54 16.92; Sb5 6.93 4.55 16.92; In7 0.00 5.93 16.10; In8 4.61 6.01 16.18; In16 2.31 3.19 14.42; Sb20 4.61 8.06 14.28; Zn73 4.61 5.81 19.13; C74 4.64 7.69 18.58; H75 5.61 8.09 18.89; H76 4.46 8.09 17.58; H77 3.86 8.14 19.20; C78 4.59 4.19 20.15; H79 4.63 3.32 19.49; H80 5.45 4.14 20.83; H81 3.68 4.12 20.75", "the saddle": "Sb4 2.28 4.63 16.68; Sb5 6.85 4.56 16.92; In7 -0.11 6.01 16.13; In8 4.65 6.30 16.40; In16 2.35 3.07 14.34; Sb20 4.62 8.08 14.27; Zn73 3.83 5.13 18.76; C74 4.38 7.42 18.42; H75 5.25 7.40 19.08; H76 4.35 8.40 17.93; H77 3.46 7.40 19.02; C78 4.43 4.49 20.48; H79 4.67 3.43 20.42; H80 5.33 5.03 20.80; H81 3.65 4.63 21.23", "the path's end": "Sb4 2.36 4.85 16.57; Sb5 6.93 4.49 16.98; In7 -0.14 6.01 16.02; In8 4.89 6.44 16.79; In16 2.32 3.17 14.27; Sb20 4.62 7.95 14.39; Zn73 1.23 2.98 17.82; C74 4.51 7.67 18.54; H75 4.65 7.08 19.45; H76 5.21 8.51 18.54; H77 3.49 8.06 18.50; C78 0.31 1.55 18.75; H79 0.93 0.65 18.80; H80 0.07 1.86 19.77; H81 -0.63 1.32 18.25"}, "run_times": ["relaxations with the learned potential PET-MAD and D3(BJ) (72 atoms): 26 s on 8 vCPUs (AMD EPYC).", "search for the step's paths with the learned potential PET-MAD and D3(BJ) (81 atoms): 805 s on 16 vCPUs (AMD EPYC).", "r²SCAN+rVV10 relaxation in our DFT code, with the learned potential PET-MAD choosing the steps, 4 runs (72 to 81 atoms): 97 to 596 s each on 16 vCPUs (AMD EPYC, Intel Xeon).", "r²SCAN+rVV10 single point in our DFT code, with a search for lower electronic states, 7 runs (72 to 81 atoms): 149 to 486 s each on 16 vCPUs (AMD EPYC, AMD EPYC 9755, Intel Xeon, Intel Xeon 6975P-C).", "r²SCAN+rVV10 relaxation of a molecule in our DFT code, with the learned potential PET-MAD choosing the steps (9 atoms): 16 s on 8 vCPUs (AMD EPYC).", "r²SCAN+rVV10 single point of a molecule in our DFT code, with a search for lower electronic states (9 atoms): 17 s on 8 vCPUs (AMD EPYC).", "r²SCAN+rVV10 search for saddles and their ends in our DFT code, with the learned potential PET-MAD choosing the steps (81 atoms): 4,132 s on 16 vCPUs (AMD EPYC).", "rev-vdW-DF2 single point of a molecule in our DFT code, with a search for lower electronic states (9 atoms): 94 s on 8 vCPUs (Intel Xeon).", "RPBE single point of a molecule in our DFT code, with a search for lower electronic states (9 atoms): 56 s on 8 vCPUs (Intel Xeon).", "HSE06-D3(BJ) single point of a molecule in our DFT code, with a search for lower electronic states (9 atoms): 121 s on 8 vCPUs (Intel Xeon).", "ωB97M-V single point of a molecule in our DFT code, with a search for lower electronic states (9 atoms): 247 s on 8 vCPUs (Intel Xeon).", "rev-vdW-DF2 single point in our DFT code, with a search for lower electronic states (72 atoms): 177 s on 16 vCPUs (Intel Xeon).", "RPBE single point in our DFT code, with a search for lower electronic states (72 atoms): 258 s on 16 vCPUs (Intel Xeon).", "HSE06-D3(BJ) single point in our DFT code, with a search for lower electronic states (72 atoms): 28 s on one H100.", "ωB97M-V single point in our DFT code, with a search for lower electronic states (72 atoms): 90 s on one H100.", "rev-vdW-DF2 single points on 3 structures in our DFT code, with a search for lower electronic states (81 atoms): 588 s on 16 vCPUs (AMD EPYC 9755).", "RPBE single points on 3 structures in our DFT code, with a search for lower electronic states (81 atoms): 526 s on 16 vCPUs (AMD EPYC 9755).", "HSE06-D3(BJ) single points on 3 structures in our DFT code, with a search for lower electronic states (81 atoms): 93 s on one H100.", "ωB97M-V single points on 3 structures in our DFT code, with a search for lower electronic states (81 atoms): 291 s on one H100.", "r²SCAN+rVV10 force constants by finite differences in our DFT code, 4 runs (72 to 81 atoms): 1,017 to 3,675 s each on 16 vCPUs (AMD EPYC 9755, Intel Xeon).", "r²SCAN+rVV10 force constants by finite differences in our DFT code (9 atoms): 778 s on 8 vCPUs (Intel Xeon)."]}